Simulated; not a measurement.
{"formula": "PrHo3S6", "space_group": "P2_1/m", "property": "point defect", "of": {"defect": "interstitial Pr"}, "method": {"name": "r²SCAN supercell at one k-point, searched from several starting structures in PBEsol, corrected for its size, and set against HSE06's band edges, with the 4f electrons of Pr held in the core, as many as Pr³⁺ has", "program": "VASP 6.6.1, with our DFT code for the band edges and the permittivity, and pydefect 0.10.1 for the correction", "known_error": "This sort of defect wasn't checked systematically, but donors' levels deeper than 0.1 eV were 0.4 eV from measured ones on average, and anion vacancies' 0.6 eV; any level at which the 4f shell of Pr gains or loses an electron is missing, and so is any charge that needs one; formation energies were 0.5 eV off for Schottky and Frenkel pairs, nearly all in halides, and a like calculation of neutral oxygen vacancies was 0.8 eV off."}, "notes": ["Charges from +3 to +1 were calculated, in a supercell of 60 atoms whose images lie 11.0 Å apart. There, at one mean-value k-point, away from Γ, VASP relaxed six defect structures with PBEsol, and then, with r²SCAN, the best at each charge that the defect held. A relaxation stops, often at its first step in the second functional, once it is predicted to gain under 4 meV more in the first or 8 meV in the second, and that gain is counted. One that runs out of steps may have up to 50 meV left. The size correction (after Kumagai and Oba) uses a static permittivity of 14.3 to 17.0 by axis.", "Only its likeliest places were calculated, so a lower one may have been missed. Only the nearest neighbours are listed, so longer bonds may be left out.", "The remaining notes are on the crystal's structure and ground state.", "Pr and Ho are calculated as trivalent, with their 4f electrons held in the core, so those moments and levels are left out. Their PAW files are pslibrary's, regenerated with an added f projector that was set by agreement with VASP.", "The gap in r²SCAN is typically 20 to 30% too narrow, by our tests."], "caution": "Some of these results are doubtful; see the notes after them.", "structure": {"cell": {"a": 11.043, "b": 3.979, "c": 11.321, "beta": 108.8}, "sites": [["Pr", "2e", 0.0497, 0.25, 0.1954], ["Ho", "2e", 0.1615, 0.25, 0.5871], ["Ho", "2e", 0.4421, 0.25, 0.3328], ["Ho", "2e", 0.6797, 0.25, 0.0019], ["S", "2e", 0.1195, 0.25, 0.9635], ["S", "2e", 0.3943, 0.25, 0.558], ["S", "2e", 0.4778, 0.25, 0.1115], ["S", "2e", 0.7332, 0.25, 0.7715], ["S", "2e", 0.8024, 0.25, 0.2514], ["S", "2e", 0.918, 0.25, 0.5928]], "relaxed_in": "r²SCAN", "starting_structure": "a calculated one from the Materials Project"}, "values": {"host_band_gap_eV": 1.79, "stable_charges": [3, 2], "further_charges_may_be_stable": true, "transition_levels": [{"charges": "+3/+2", "above_valence_band_eV": null, "below_conduction_band_eV": null}], "formation_energy_with_fermi_level_at_valence_band_top_eV": {"+3": -1.71, "+2": null}, "formation_energy_with_fermi_level_in_mid_gap_eV": 0.97, "growth_for_these_energies": {"favours_the_defect": "most", "chemical_potentials_from_elements_at_0_K_eV": {"Pr": -3.05}, "in_equilibrium_with": ["solid Pr₄Ho₁₁S₂₂ from the Materials Project"]}, "opposite_growth": {"chemical_potentials_from_elements_at_0_K_eV": {"Pr": -6.13}, "in_equilibrium_with": ["elemental S", "solid Ho₂S₃ (structure by analogy)"], "adds_to_formation_energy_eV": 3.07}}, "ground_state": {"method": "r²SCAN", "program": "our DFT code", "energy_above_hull_meV_per_atom": 0, "magnetic_order_without_4f_moments": "none"}, "notes_on_the_results": {"notes": ["Aligned by the mean electrostatic potential, HSE06's valence-band top lies 0.36 eV below r²SCAN's, and its conduction-band bottom 0.10 eV above r²SCAN's, whose gap is 1.33 eV with the supercell's settings. The 4f electrons of Pr and Ho are held in the core, so any band edge, level or trapping that they would bring is left out. Unless it is said below, a deep level stays put while those edges move, so its depth changes by that edge's shift.", "The level (+3/+2) isn't settled: at a charge of +2, no state was found that holds its electron, but with a calculated band mass of 0.69 free-electron masses that would be bound too tightly for a hydrogen-like model. It isn't known whether the defect can turn negative.", "At a charge of +3, it has 6 S at 2.66 to 2.97 Å.", "From its element at 0 K, whatever else that would form, it costs 3.05 eV less.", "These further numbers aren't settled. With a calculated band mass of 0.69 free-electron masses, a hydrogen-like model would bind the electron at a charge of +2 by roughly 0.35 eV, though it doesn't hold for so tight an orbit.", "Whether a charge more negative than +2 is stable isn't known, since that turns on an energy that this method can't give.", "These numbers aren't settled, and are only for information. With the Fermi level at the valence-band top, the formation energy came out at −0.17 eV or less at a charge of +2, 1.46 eV or less at +1 and 3.21 eV or less at 0. A bound isn't a run's energy, but that of the next charge with a weakly bound carrier added.", "With the Fermi level less than 0.57 eV above the valence-band top its energy is below zero, so it would form until it had pushed the Fermi level back."]}, "run_times": {"this_property": ["Our DFT code, r²SCAN single point (20 atoms, 20 k-points): 22 s on 4 vCPUs (Intel Xeon).", "Our DFT code, HSE06 single point (20 atoms, 36 k-points): 8.8 min on 32 vCPUs (Intel Xeon).", "Our DFT code, r²SCAN single point with band energies (20 atoms, 48 k-points, bands at 4 k-points): 11 s on 16 vCPUs (Intel Xeon).", "Our DFT code, r²SCAN DFPT Γ-point phonons, permittivity and Born charges with their ground state (20 atoms, 48 k-points, 336-point k-mesh for the field's response in a reduced basis): 14 min on 16 vCPUs (AMD EPYC).", "pydefect, finite-size charge corrections, 7 runs: 2 to 3 s each on 4 vCPUs (AMD EPYC), summing to 18 s.", "Its runs, timed or not, include those on the perfect crystal, and any on an element, but not those behind its hull of competing phases."]}}